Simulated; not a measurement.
{"formula": "ReB2", "space_group": "P6_3/mmc", "property": "sound speeds, the Debye temperature, and rough estimates of the thermal conductivity", "method": {"name": "Christoffel's equation for sound, starting from the crystal as relaxed in optB86b-vdW", "program": "VASP 6.6.1", "run_in": "optB86b-vdW", "by_quantity": ["Debye temperature, longitudinal speed of sound, transverse speed of sound: optB86b-vdW, from the elastic constants"], "in_general": "The elastic constants, from strained cells in the ground state's own method, give the speeds and the Debye temperature. Cahill's model gives the conductivity of a glass, and Slack's formula a rough one for the crystal, with no scattering calculated and the anharmonicity guessed from Poisson's ratio. In our test on 51 measured crystals, with r²SCAN's elastic constants, Slack's was typically off by a factor of 2.6, either way. The ground state's own program gives the stresses. Our own scripts fit the elastic constants to them, and apply the published formulas."}, "values": {"longitudinal_sound_speed_of_a_polycrystal_in_km/s": 7.49, "shear_sound_speed_of_a_polycrystal_in_km/s": 4.66, "Debye_mean_of_the_sound_speeds_in_km/s": 5.1, "highest_sound_speed_in_any_direction_in_km/s": 8.99, "lowest_sound_speed_in_any_direction_in_km/s": 4.37, "acoustic_impedance_of_a_polycrystal_in_MRayl": 94.3, "Debye_temperature_from_the_elastic_constants_in_K": 727, "least_lattice_thermal_conductivity_at_300_K_by_Cahill's_model_in_W/(m_K)": 1.58, "lattice_thermal_conductivity_at_300_K_by_Slack's_formula_in_W/(m_K)": null}, "structure": {"cell": {"a": 2.905, "c": 7.495}, "sites": [["Re", "2c", "1/3", "2/3", 0.25], ["B", "4f", "1/3", "2/3", 0.548]], "relaxed_in": "optB86b-vdW", "starting_structure": "a measured one from the Crystallography Open Database"}, "notes_on_the_results": {"notes": ["Sound, from the elastic constants by VASP's optB86b-vdW: in a polycrystal 7.49 km/s lengthwise and 4.66 in shear, from a bulk modulus of 342 GPa, a shear modulus of 273 GPa and a density of 12.60 g/cm³. Its acoustic impedance is 94.3 MRayl.", "The three waves' speeds in km/s are 7.14, 4.55 and 4.37 along a; 8.99, 4.55 and 4.55 along c. Over all directions they range from 4.37 to 8.99.", "Debye temperature: 727 K, from a mean speed of 5.10 km/s, which is over the single crystal's directions and weights the slowest waves most.", "Cahill's model gives 1.58 W/(m K) at 300 K for the conductivity that its lattice would have as a glass, which is roughly the least that it could have.", "In optB86b-vdW it is a metal, whose electrons carry and scatter heat, so Slack's estimate is left out."]}, "run_times": {"this_calculation": ["The learned potential PET-OMat, finite-difference Hessian to precondition DFT's relaxation, 4 runs (6 atoms): 8 to 9 s each on 4 vCPUs (AMD EPYC), summing to 35 s.", "VASP, optB86b-vdW relaxation in a fixed cell for the elastic constants, 4 runs (6 atoms, 4,761 k-points): from 2.0 min (2 steps) to 9.8 min (3 steps) on 16 vCPUs, summing to 23 min.", "Together these used 6.0 vCPU-hours."]}}